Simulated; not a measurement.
{"formula": "GdAsTe", "space_group": "Pnma", "property": "altermagnetism and spin splitting", "method": {"name": "r²SCAN+rVV10", "program": "dft", "known_error": "Its classing of a given order agreed with a second analysis for all 137 antiferromagnets in our tests, so it is as sure as the calculated order and structure."}, "notes": ["The values leave out spin–orbit coupling.", "The remaining notes are on the crystal's structure and ground state.", "r²SCAN+rVV10 can choose the wrong magnetic order, or give one to a crystal that really has none."], "caution": "The crystal's structure or ground state is in some doubt; see the notes after the results.", "structure": {"cell": {"a": 7.58, "b": 4.061, "c": 9.965}, "sites": [["Gd", "4c", 0.2296, 0.25, 0.1582], ["As", "4c", 0.0948, 0.25, 0.4609], ["Te", "4c", 0.0862, 0.25, 0.8511]], "relaxed_in": "r²SCAN+rVV10", "starting_structure": "a measured one from the Crystallography Open Database"}, "values": {"is_altermagnet": false, "largest_spin_moment_within_a_sphere_μB": 7.05, "best_other_order_less_best_altermagnet_meV_per_magnetic_atom": -4.2}, "ground_state": {"method": "r²SCAN+rVV10", "program": "dft", "energy_above_hull_meV_per_atom": 0, "magnetic_order": "antiferromagnetic"}, "notes_on_the_results": {"notes": ["In the calculated order, spins are parallel out to 4.06 Å, and opposed in all of the Gd–Gd pairs at 4.21 Å and in all at 5.12 Å. The real crystal's pattern can be another.", "It isn't an altermagnet, since an inversion takes one spin's atoms to the other's, which makes the two spins' bands the same at every k-point. Of the orders that were searched, the best altermagnet lies 4.2 meV per Gd higher. That compares the best order of each sort on the structure and k-points of the search's rougher runs, and so leaves out what each gains by relaxing.", "The remaining notes are on the crystal's structure and ground state.", "In r²SCAN+rVV10, a gap as narrow as this crystal's is often half the real one, or less."]}}